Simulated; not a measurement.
{"formula": "ReBr4", "space_group": "C2/m", "property": "magnetic ground state among collinear orders", "method": {"name": "r²SCAN+rVV10", "program": "dft", "known_error": "On insulators without a U in our tests, it told rightly whether a magnet has a net moment or is an antiferromagnet in 124 of 135, missed measured ordered moments by 0.4 μB on average, and gave an order to 9 of 22 that really have none. Its competing phases and elements may have used any of our builds. Put on one zero, their energies agreed within 0.13 meV per atom in nine of ten, but about one magnetic run in fifty ended in another state."}, "notes": ["The moments are spins alone, and a site's is that within a sphere whose radius is about 0.4 of its atom's shortest bond. That holds only a third to three quarters of a 4d or 5d ion's spin.", "A label such as Br3 counts that element's sites, in the structure's order.", "The values with spin–orbit coupling rest on a further run, with no atom moved and the spins started along c. All the others leave it out.", "Without a U, the gap in r²SCAN+rVV10 of a compound with moments on an open d shell can be several times too narrow.", "With spin–orbit coupling a gap in r²SCAN+rVV10 is usually too narrow, so it needn't be nearer the real one than the gap without.", "The magnetic orders were compared without spin–orbit coupling, which is strong on Re, and can change which is lowest."], "caution": "Some of these results are doubtful; see the notes after them.", "structure": {"cell": {"a": 12.274, "b": 6.754, "c": 8.474, "beta": 130.45}, "sites": [["Re", "4g", 0, 0.2046, 0], ["Br", "4i", 0.2191, 0, 0.186], ["Br", "4i", 0.3189, 0, 0.845], ["Br", "8j", 0.0221, 0.2373, 0.3079]], "relaxed_in": "r²SCAN+rVV10", "starting_structure": "a calculated one, made by putting other elements into a structure from the Materials Project or the Crystallography Open Database and relaxing it with the learned potential PET-OMat"}, "values": {"magnetic_order": "antiferromagnetic", "kind_of_order_is_decided_in_this_method": true, "net_moment_μB_per_formula_unit": 0.0, "site_moments_μB": {"Re": [1.06, -1.06], "Br3": [0.09, -0.09]}, "with_spin_orbit": {"sizes_of_spin_moments_μB": {"Re": 1.01}}, "without_it_on_the_same_k_points": {"sizes_of_spin_moments_μB": {"Re": 1.06}}, "list_of_orders": [{"order": "the ground state's order (spins opposed in all of the Re–Re pairs at 2.69 Å, all at 4.01 Å, all at 6.22 Å and all at 6.54 Å)", "energy_meV_per_magnetic_atom": -52}, {"order": "spins opposed in all of the Re–Re pairs at 2.69 Å, all at 4.01 Å, all at 6.22 Å and none at 6.54 Å", "energy_meV_per_magnetic_atom": -50}, {"order": "spins opposed in all of the Re–Re pairs at 2.69 Å, all at 4.01 Å, none at 6.22 Å and all at 6.54 Å", "energy_meV_per_magnetic_atom": -49}, {"order": "spins opposed in all of the Re–Re pairs at 2.69 Å, none at 4.01 Å, half at 6.22 Å and half at 6.54 Å", "energy_meV_per_magnetic_atom": -47}, {"order": "parallel spins (0.6 μB on Re)", "energy_meV_per_magnetic_atom": 0}]}, "ground_state": {"method": "r²SCAN+rVV10", "program": "dft", "energy_above_hull_meV_per_atom": 14}, "notes_on_the_results": {"notes": ["By their coarse meshes of k-points, the list's energies can be several meV off.", "The crystal lies 14 meV per atom above another structure of this formula, one built by analogy with a form of ReCl₄, in space group P2/c.", "Spins are opposed in all of the Re–Re pairs at 2.76 Å and in all at 3.99 Å. The spins form alternating (110) layers, 2.2 to 3.2 Å apart.", "This is the lowest state found from 18 collinear starts. The list's distances and energies, per Re, are from rougher runs with fewer k-points, on the structure relaxed from parallel spins. With the two compared states relaxed and with the full k-points, this state lies 62 meV per Re below parallel spins. The list leaves out further states, from −46 up."]}}